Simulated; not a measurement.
{"formula": "RbLiUCl6", "space_group": "P-31c", "property": "refractive index and optical absorption", "method": {"name": "r²SCAN+U by independent particles, moved to HSE06's gap, without excitons, local fields, phonons or spin–orbit coupling", "program": "dft", "known_error": "We have no test on magnets, and in our tests on 54 other crystals with direct gaps over 1.2 eV, it missed the refractive index measured below the gap by 3% on average."}, "notes": ["In a magnet one shift for all transitions is crude, and those within an ion's own shell, which colour many such crystals, are missing. With uranium, spin–orbit coupling could lower the edge by anything from almost nothing to about 1.2 eV, and no value from this spectrum is corrected for that. If p, d or f levels of uranium form a band edge, spin–orbit coupling mixes them, which can brighten a weak or forbidden transition, though not one that parity forbids, and can shrink the spread between polarisations. r²SCAN+U misplaces the f levels of uranium, so the transitions from or to them are unreliable.", "Spin–orbit coupling, which is left out, splits a partly filled f shell, and may change the gap and this spectrum markedly.", "The onsets share the error of HSE06's gap. We have no test on such magnets, and in our tests on four magnetic dioxides of actinides HSE06 missed the measured gap by 0.3 eV on average.", "The remaining notes are on the crystal's structure and ground state.", "The ground state's moments on uranium are the spins alone, without the orbital moments that spin–orbit coupling brings. The real moments on uranium, and their order, may be quite different, or they may vanish.", "In our tests on UO₂, CeO₂ and CeF₃, the gap in r²SCAN+U was about 1 to 3 eV too narrow (against the measured gaps in Chen and Kaltsoyannis, J. Phys. Chem. C 126, 11426, 2022; Lukens et al., Chemical Science, 2023; and Itoh et al., Journal of Luminescence, 2009).", "With spin–orbit coupling a gap in r²SCAN+U is usually too narrow, so it needn't be nearer the real one than the gap without.", "r²SCAN+U can choose the wrong magnetic order, or give one to a crystal that really has none."], "caution": "Some of these results are doubtful; see the notes after them.", "values": {"refractive_index_at_long_wavelengths": 1.64, "electronic_permittivity": 2.68, "refractive_index_at_589_nm": 1.66, "refractive_index_at_589_nm_by_polarisation": {"across c": 1.67, "along c": 1.65}, "birefringence_at_long_wavelengths": 0.014, "birefringence_at_589_nm": 0.017, "abbe_number": 35, "onset_of_direct_absorption_at_1_per_μm_eV": 3.33, "onset_above_band_gap_eV": 0.02, "onset_of_direct_absorption_at_10_per_μm_eV": 4.89, "direct_absorption_at_589_nm_per_μm": 0, "efficiency_of_an_ideal_solar_cell_0.5_μm_thick_by_direct_absorption_percent": 0.4}, "structure": {"cell": {"a": 6.761, "c": 14.709}, "sites": [["Rb", "2b", 0, 0, 0], ["Li", "2c", "1/3", "2/3", 0.25], ["U", "2d", "2/3", "1/3", 0.25], ["Cl", "12i", -0.0036, 0.3671, 0.6471]], "relaxed_in": "r²SCAN+U (U = 1 eV on uranium)", "starting_structure": "a calculated one from the Alexandria database"}, "ground_state": {"method": "r²SCAN+U", "program": "dft", "energy_above_hull_meV_per_atom": 4, "magnetic_order": "ferromagnetic", "kind_of_order_is_decided_in_this_method": false}, "notes_on_the_results": {"notes": ["Every transition is moved up by 1.40 eV, which makes the least direct gap 3.31 eV, as in HSE06. That is also its band gap.", "The transition across r²SCAN+U's least direct gap, at M, is forbidden or nearly so: its Kane energy 2|p|²/m is under 0.01 eV. The first transition at that point whose mean Kane energy is 1 eV or more lies 2.61 eV higher.", "Some polarisation reaches 1 per μm at 3.31 eV, but from 3.37 to 4.81 eV none does, and only at 4.84 eV do they all. By axis, it is first reached at 3.31 eV across c and 4.84 eV along c. In between, the strongest absorption falls back to 0.00 per μm, at 3.66 eV.", "Up to 10 eV, the mean ε₂, smoothed by 0.1 eV, has 6 peaks, of which the lowest in energy and the most prominent are 0.51 at 4.9 eV, 1.7 at 6.0 eV, 1.4 at 6.8 eV and 3.3 at 8.1 eV.", "A weaker band lies below the main absorption, and the onset at 1 per μm may be either's.", "The remaining notes are on the crystal's structure and ground state.", "The magnetic order is undecided, since the lowest states are too close to rank with confidence."]}, "run_times": {"this_property": ["HSE06 single point with band energies (18 atoms, 18 k-points, bands at 4 k-points, spin-polarised): 2.7 min on 16 vCPUs (AMD EPYC).", "HSE06 single point with band energies (18 atoms, 18 k-points, bands at 4 k-points, spin-polarised): 4.7 min on 32 vCPUs (Intel Xeon).", "PBEsol+U single point, 2 runs (18 atoms, 9 k-points, spin-polarised): 24 to 25 s each on 4 vCPUs (Intel Xeon).", "PBEsol+U search for the lowest filling of the orbitals (18 atoms, 9 k-points, spin-polarised, light settings): 86 s on 4 vCPUs (Intel Xeon).", "r²SCAN+U single point with independent-particle optics, 2 runs (18 atoms, 75 k-points, spin-polarised): 59 s (1 k-point for the optics, 60 empty bands) and 4.2 min (125 empty bands, k·p interpolation between the k-points) on 16 vCPUs.", "Together these used 4.7 vCPU-hours."]}}